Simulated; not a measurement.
{"formula": "CaLaCu3", "space_group": "Cmcm", "property": "optical response and colour of a metal", "method": {"name": "r²SCAN", "program": "dft", "known_error": "In our tests on 21 metals, its reflectance near 633 nm missed the measured one by 4 percentage points in the median, but by 19 to 28 in copper, TiN and AuAl₂, and in an earlier test by 38 in VN."}, "notes": ["The spectrum is that of independent particles, without local fields or spin–orbit coupling. The free electrons' damping isn't calculated, but taken as 0.1 eV. The transitions between bands are smeared by 0.1 eV, and their lifetimes, which would smooth peaks and dips, are left out.", "A reflectance is a flat surface's at normal incidence, and the colour is that of its mirror reflection in daylight. They and ε are means over polarisations. The film is free-standing and has that mean ε, and the sunlight is AM1.5G. The sphere is far smaller than the wavelength, and a value for a range is a mean over photon energy.", "r²SCAN puts the filled d bands of Cu too high, so any transitions from them begin too low, in a true metal by some tenths of an eV. r²SCAN misplaces the f levels of La, so the transitions from or to them are unreliable.", "The lowest plasmon is taken as the first energy at which ε₁ rises through zero with an ε₂ under 2, or under 5 if that zero is sharp. The strongest peak of energy loss can lie far higher. Over 8 eV ε₁ often grazes zero, so the plasmon can be many eV wide, and another zero could have counted. Its energy hasn't been tested against measurement."], "structure": {"cell": {"a": 3.977, "b": 25.858, "c": 4.259}, "sites": [["Ca", "4c", 0, 0.2036, 0.25], ["La", "4c", 0, 0.9289, 0.25], ["Cu", "4c", 0, 0.3327, 0.25], ["Cu", "4c", 0, 0.524, 0.25], ["Cu", "4c", 0, 0.6191, 0.25]], "relaxed_in": "r²SCAN", "starting_structure": "a calculated one from the Alexandria database"}, "values": {"unscreened_plasma_energy_of_free_electrons_eV": 3.98, "least_unscreened_plasma_energy_over_polarisations_eV": 3.52, "polarisation_of_plasmon_and_onset": "along c", "lowest_plasmon_eV": 11.16, "interband_onset_eV": null, "reflectance_percent": {"450 nm": 47, "550 nm": 60, "633 nm": 71, "650 nm": 72}, "permittivity_at_633_nm": {"ε1": -11, "ε2": 8.5}, "interband_ε2": {"0.5 eV": 83, "0.75 eV": 60, "1 eV": 44, "1.25 eV": 29, "1.5 eV": 18, "2 eV": 7.9, "3 eV": 7.6, "5 eV": 3.7}, "plasmonic_quality_−ε1/ε2_at_633_nm": 1.2, "colour_CIELAB": {"L*": 82, "a*": 6, "b*": 14, "C*": 15}, "sunlight_absorbed_by_an_opaque_piece_percent": 32, "daylight_through_a_10_nm_film_percent": 46, "width_of_hyperbolic_range_eV": 0.0, "absorption_of_a_small_sphere_in_water_um2_per_um3": {"400 to 700 nm": 30, "700 to 1350 nm": 4.0}, "mean_interband_ε2_from_800_to_2500_nm": 45}, "ground_state": {"method": "r²SCAN", "program": "dft", "energy_above_hull_meV_per_atom": 12, "magnetic_order": "none"}, "notes_on_the_results": {"notes": ["The free electrons' plasma energy is 3.98 eV (3.7 along a, 3.5 along b and 4.6 along c). The plasmon is given for light polarised along c, where the crystal conducts best. With the transitions between bands, the lowest plasmon lies at 11.16 eV, where that polarisation's ε₁ rises through zero and ε₂, with the free electrons' part, is 0.75.", "For light polarised along c, the ε₂ of the transitions between bands is already over 1 at 0.3 eV, the lowest energy that is looked at, so no onset is given. A clear window, in which it stays under 1 just above the plasmon, is looked for only where the plasmon lies under 5 eV.", "At 633 nm, by axis, ε is −8.1 + 8.6i along a, −13 + 8.7i along b and −11 + 8.3i along c. Depending on the polarisation, it reflects 65% along a, 75% along b and 73% along c, a contrast of 10 points.", "The absorption of a small sphere of it in water has no strong, clear peak between 0.5 and 5 eV, but rises to 108 μm² per μm³ by 5 eV. The sphere's plasmon needs ε₁ near −3.5 and a small ε₂.", "From 3.16 eV to 3.25 eV, ε₁ is negative for one polarisation and positive for another. But to count as hyperbolic it has to be larger in size than ε₂ in both, and no such range is 0.05 eV wide. Within that stretch it comes nearest at 3.20 eV, where ε is 0.10 + 8.0i along a, −1.7 + 7.4i along b and −4.5 + 6.7i along c."]}, "run_times": {"this_property": ["r²SCAN single point with independent-particle optics (10 atoms, 432 k-points, 178 bands, k·p interpolation between the k-points): 4.7 min on 4 vCPUs (AMD EPYC)."]}}